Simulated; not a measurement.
{"formula": "Li5AlS4", "space_group": "P2_1/m", "property": "infrared spectrum", "method": {"name": "r²SCAN, from the harmonic vibrations at Γ and the Born charges", "program": "dft", "known_error": "In our tests of r²SCAN on 200 measured infrared and Raman lines of 41 crystals, half of the frequencies were within 1.6% and nine in ten within 7%, soft ones worst, but no intensity was compared with a measurement."}, "notes": ["By symmetry, the optical modes are 16Ag + 11Bg, seen in Raman spectra alone; and 13Au + 17Bu, seen in infrared spectra alone.", "Only a few kinds of bond are examined in naming a mode's motion, so it may also stretch others.", "The lines are at their harmonic, transverse frequencies. Stability away from Γ wasn't calculated. Intensities are areas, averaged over directions and for a mole of the formula as it's written. A relative one has the largest as 100, and is null where symmetry forbids the line. Brackets give the direction of the field that is absorbed. Only the main shares of the kinetic energy are given.", "The remaining notes are on the crystal's structure and ground state.", "The gap in r²SCAN is typically 20 to 30% too narrow, by our tests."], "caution": "The crystal's structure or ground state is in some doubt; see the notes after the results.", "values": {"infrared_active_lines": 30, "strongest_line_cm-1": 398, "its_intensity_km_per_mol": 737, "total_intensity_km_per_mol": 4481, "highest_polar_longitudinal_frequency_cm-1": 518, "lines": [{"frequency_cm-1": 95, "symmetry": "Bg", "relative_intensity": null, "raman_active": true, "kinetic_energy": "S 70%, Li 18%"}, {"frequency_cm-1": 98, "symmetry": "Au (∥ b)", "relative_intensity": 12, "raman_active": false, "kinetic_energy": "Li 68%, S 30%"}, {"frequency_cm-1": 117, "symmetry": "Ag", "relative_intensity": null, "raman_active": true, "kinetic_energy": "S 57%, Al 25%, Li 19%", "motion": "shifts AlS₄ groups"}, {"frequency_cm-1": 134, "symmetry": "Ag", "relative_intensity": null, "raman_active": true, "kinetic_energy": "S 73%, Al 20%", "motion": "shifts AlS₄ groups"}, {"frequency_cm-1": 135, "symmetry": "Au (∥ b)", "relative_intensity": 0, "raman_active": false, "kinetic_energy": "S 62%, Li 35%"}, {"frequency_cm-1": 142, "symmetry": "Bu (⊥ b)", "relative_intensity": 29, "raman_active": false, "kinetic_energy": "Li 72%, S 27%"}, {"frequency_cm-1": 148, "symmetry": "Bg", "relative_intensity": null, "raman_active": true, "kinetic_energy": "S 87%", "motion": "turns AlS₄ groups"}, {"frequency_cm-1": 148, "symmetry": "Ag", "relative_intensity": null, "raman_active": true, "kinetic_energy": "S 86%", "motion": "turns AlS₄ groups"}, {"frequency_cm-1": 155, "symmetry": "Au (∥ b)", "relative_intensity": 11, "raman_active": false, "kinetic_energy": "Li 76%, S 24%"}, {"frequency_cm-1": 164, "symmetry": "Bu (⊥ b)", "relative_intensity": 42, "raman_active": false, "kinetic_energy": "Li 71%, S 27%"}, {"frequency_cm-1": 174, "symmetry": "Bg", "relative_intensity": null, "raman_active": true, "kinetic_energy": "Li 51%, S 46%"}, {"frequency_cm-1": 177, "symmetry": "Ag", "relative_intensity": null, "raman_active": true, "kinetic_energy": "S 85%", "motion": "bends AlS₄ groups"}, {"frequency_cm-1": 178, "symmetry": "Au (∥ b)", "relative_intensity": 20, "raman_active": false, "kinetic_energy": "S 52%, Li 48%"}, {"frequency_cm-1": 180, "symmetry": "Bu (⊥ b)", "relative_intensity": 15, "raman_active": false, "kinetic_energy": "S 58%, Li 37%"}, {"frequency_cm-1": 182, "symmetry": "Bg", "relative_intensity": null, "raman_active": true, "kinetic_energy": "S 76%"}, {"frequency_cm-1": 186, "symmetry": "Au (∥ b)", "relative_intensity": 2, "raman_active": false, "kinetic_energy": "Li 55%, S 37%"}, {"frequency_cm-1": 197, "symmetry": "Ag", "relative_intensity": null, "raman_active": true, "kinetic_energy": "Li 80%, S 20%"}, {"frequency_cm-1": 199, "symmetry": "Bu (⊥ b)", "relative_intensity": 8, "raman_active": false, "kinetic_energy": "Li 66%, S 27%"}, {"frequency_cm-1": 204, "symmetry": "Au (∥ b)", "relative_intensity": 5, "raman_active": false, "kinetic_energy": "S 65%, Li 33%"}, {"frequency_cm-1": 209, "symmetry": "Bg", "relative_intensity": null, "raman_active": true, "kinetic_energy": "S 68%, Li 26%", "motion": "bends AlS₄ groups"}, {"frequency_cm-1": 220, "symmetry": "Ag", "relative_intensity": null, "raman_active": true, "kinetic_energy": "S 52%, Li 44%"}, {"frequency_cm-1": 221, "symmetry": "Bu (⊥ b)", "relative_intensity": 28, "raman_active": false, "kinetic_energy": "S 58%, Li 38%"}, {"frequency_cm-1": 226, "symmetry": "Au (∥ b)", "relative_intensity": 11, "raman_active": false, "kinetic_energy": "S 64%, Li 30%", "motion": "bends AlS₄ groups"}, {"frequency_cm-1": 233, "symmetry": "Bu (⊥ b)", "relative_intensity": 35, "raman_active": false, "kinetic_energy": "S 50%, Li 40%"}, {"frequency_cm-1": 241, "symmetry": "Bu (⊥ b)", "relative_intensity": 5, "raman_active": false, "kinetic_energy": "S 61%, Li 25%", "motion": "bends AlS₄ groups"}, {"frequency_cm-1": 241, "symmetry": "Ag", "relative_intensity": null, "raman_active": true, "kinetic_energy": "S 68%, Li 22%", "motion": "bends AlS₄ groups"}, {"frequency_cm-1": 243, "symmetry": "Au (∥ b)", "relative_intensity": 9, "raman_active": false, "kinetic_energy": "Li 92%"}, {"frequency_cm-1": 249, "symmetry": "Ag", "relative_intensity": null, "raman_active": true, "kinetic_energy": "Li 76%, S 16%"}, {"frequency_cm-1": 249, "symmetry": "Bg", "relative_intensity": null, "raman_active": true, "kinetic_energy": "S 79%, Li 19%", "motion": "bends AlS₄ groups"}, {"frequency_cm-1": 254, "symmetry": "Bu (⊥ b)", "relative_intensity": 43, "raman_active": false, "kinetic_energy": "Li 50%, S 45%"}, {"frequency_cm-1": 273, "symmetry": "Bu (⊥ b)", "relative_intensity": 29, "raman_active": false, "kinetic_energy": "Li 83%, S 15%"}, {"frequency_cm-1": 297, "symmetry": "Ag", "relative_intensity": null, "raman_active": true, "kinetic_energy": "Li 55%, S 45%"}, {"frequency_cm-1": 299, "symmetry": "Au (∥ b)", "relative_intensity": 0, "raman_active": false, "kinetic_energy": "Li 76%, S 23%"}, {"frequency_cm-1": 306, "symmetry": "Bu (⊥ b)", "relative_intensity": 5, "raman_active": false, "kinetic_energy": "Li 89%"}, {"frequency_cm-1": 308, "symmetry": "Bg", "relative_intensity": null, "raman_active": true, "kinetic_energy": "Li 97%"}, {"frequency_cm-1": 323, "symmetry": "Ag", "relative_intensity": null, "raman_active": true, "kinetic_energy": "Li 91%"}, {"frequency_cm-1": 326, "symmetry": "Bu (⊥ b)", "relative_intensity": 8, "raman_active": false, "kinetic_energy": "Li 83%"}, {"frequency_cm-1": 337, "symmetry": "Bu (⊥ b)", "relative_intensity": 0, "raman_active": false, "kinetic_energy": "S 88%", "motion": "stretches Al–S symmetrically"}, {"frequency_cm-1": 347, "symmetry": "Ag", "relative_intensity": null, "raman_active": true, "kinetic_energy": "S 87%", "motion": "stretches Al–S"}, {"frequency_cm-1": 366, "symmetry": "Au (∥ b)", "relative_intensity": 17, "raman_active": false, "kinetic_energy": "Li 86%"}, {"frequency_cm-1": 372, "symmetry": "Bg", "relative_intensity": null, "raman_active": true, "kinetic_energy": "Li 77%, S 19%"}, {"frequency_cm-1": 380, "symmetry": "Ag", "relative_intensity": null, "raman_active": true, "kinetic_energy": "Li 48%, S 32%, Al 20%"}, {"frequency_cm-1": 391, "symmetry": "Au (∥ b)", "relative_intensity": 79, "raman_active": false, "kinetic_energy": "Li 67%, S 24%"}, {"frequency_cm-1": 392, "symmetry": "Ag", "relative_intensity": null, "raman_active": true, "kinetic_energy": "Li 80%, S 17%"}, {"frequency_cm-1": 396, "symmetry": "Bg", "relative_intensity": null, "raman_active": true, "kinetic_energy": "Li 86%"}, {"frequency_cm-1": 398, "symmetry": "Bu (⊥ b)", "relative_intensity": 100, "raman_active": false, "kinetic_energy": "Li 83%, S 15%"}, {"frequency_cm-1": 410, "symmetry": "Au (∥ b)", "relative_intensity": 18, "raman_active": false, "kinetic_energy": "Li 87%"}, {"frequency_cm-1": 413, "symmetry": "Bg", "relative_intensity": null, "raman_active": true, "kinetic_energy": "Li 83%"}, {"frequency_cm-1": 420, "symmetry": "Ag", "relative_intensity": null, "raman_active": true, "kinetic_energy": "Li 68%, S 21%"}, {"frequency_cm-1": 420, "symmetry": "Bu (⊥ b)", "relative_intensity": 12, "raman_active": false, "kinetic_energy": "Li 76%"}, {"frequency_cm-1": 425, "symmetry": "Bu (⊥ b)", "relative_intensity": 15, "raman_active": false, "kinetic_energy": "Li 73%"}, {"frequency_cm-1": 438, "symmetry": "Au (∥ b)", "relative_intensity": 20, "raman_active": false, "kinetic_energy": "Al 53%, Li 29%, S 18%", "motion": "stretches Al–S antisymmetrically"}, {"frequency_cm-1": 454, "symmetry": "Ag", "relative_intensity": null, "raman_active": true, "kinetic_energy": "Al 50%, Li 33%, S 17%", "motion": "stretches Al–S antisymmetrically"}, {"frequency_cm-1": 462, "symmetry": "Bg", "relative_intensity": null, "raman_active": true, "kinetic_energy": "Al 52%, S 25%, Li 22%", "motion": "stretches Al–S antisymmetrically"}, {"frequency_cm-1": 468, "symmetry": "Ag", "relative_intensity": null, "raman_active": true, "kinetic_energy": "Li 46%, Al 38%, S 16%"}, {"frequency_cm-1": 474, "symmetry": "Bu (⊥ b)", "relative_intensity": 17, "raman_active": false, "kinetic_energy": "Al 49%, Li 26%, S 25%", "motion": "stretches Al–S antisymmetrically"}, {"frequency_cm-1": 482, "symmetry": "Bu (⊥ b)", "relative_intensity": 13, "raman_active": false, "kinetic_energy": "Li 38%, Al 38%, S 24%", "motion": "stretches Al–S antisymmetrically"}]}, "structure": {"cell": {"a": 6.227, "b": 7.785, "c": 6.867, "beta": 90.76}, "sites": [["Li", "2a", 0, 0, 0], ["Li", "2e", 0.0159, 0.25, 0.4642], ["Li", "2e", 0.3446, 0.25, 0.8347], ["Li", "4f", 0.354, 0.5154, 0.3343], ["Al", "2e", 0.6322, 0.25, 0.1739], ["S", "2e", 0.2687, 0.25, 0.175], ["S", "2e", 0.7522, 0.25, 0.8676], ["S", "4f", 0.243, 0.5147, 0.6697]], "relaxed_in": "r²SCAN", "starting_structure": "a calculated one from the Open Quantum Materials Database"}, "ground_state": {"method": "r²SCAN", "program": "dft", "energy_above_hull_meV_per_atom": 10, "magnetic_order": "none"}, "notes_on_the_results": {"notes": ["The Born charges, as means over directions and each element's atoms, are 1.07 for Li, 2.31 for Al and −1.92 for S. A line's dipole needn't follow from the mean Born charges, since their principal values run from 0.79 to 1.42 for Li and from −2.43 to −1.61 for S.", "The remaining notes are on the crystal's structure and ground state.", "The crystal lies 10 meV per atom above another structure of this formula, one built by analogy with a form of Li₅AlO₄, in space group Pmmn."]}, "run_times": {"this_property": ["r²SCAN DFPT Γ-point phonons, permittivity and Born charges with their ground state (20 atoms, 36 k-points, further k-points of its own for the field's response): 38 s on 16 vCPUs (AMD EPYC)."]}}